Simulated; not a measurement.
{"formula": "CsNpBr6", "space_group": "C2/c", "property": "band gap", "method": {"name": "HSE06, without phonons or spin–orbit coupling", "program": "dft", "known_error": "We have no test on such magnets, and in our tests on four magnetic dioxides of actinides HSE06 missed the measured gap by 0.3 eV on average."}, "notes": ["Spin–orbit coupling, which is left out, splits a partly filled f shell, and may change this gap markedly.", "Coordinates of k are in the reciprocal axes of the conventional cell.", "The remaining notes are on the crystal's structure and ground state.", "A partly filled 5f shell has several states in r²SCAN, and a calculation can end in one that is up to 0.1 eV per atom above the lowest, with another gap and another ranking of the magnetic orders. An order of the 5f electrons can distort a crystal far more here than it really does: in our tests it strained a cubic one by 3.5%.", "The ground state's moments on neptunium are the spins alone, without the orbital moments that spin–orbit coupling brings. The real moments on neptunium, and their order, may be quite different, or they may vanish.", "r²SCAN puts the filled 5f levels of neptunium too high and the empty ones too low, so the real gap may be much wider than r²SCAN's, as it was by 1.5 to 2 eV in our tests of three dioxides.", "r²SCAN+rVV10 can choose the wrong magnetic order, or give one to a crystal that really has none."], "caution": "The crystal's structure or ground state is in some doubt; see the notes after the results.", "values": {"band_gap_eV": 1.77, "gap_type": "direct", "valence_top_at": "zone-boundary point k = (0, 1, 0)", "conduction_bottom_at": "zone-boundary point k = (0, 1, 0)", "least_direct_gap_eV": 1.77, "band_gap_with_spin_orbit_eV": null}, "structure": {"cell": {"a": 6.819, "b": 12.912, "c": 13.29, "beta": 103.63}, "sites": [["Cs", "4e", 0, 0.3094, 0.25], ["Np", "4a", 0, 0, 0], ["Br", "8f", 0.0946, 0.1618, 0.8943], ["Br", "8f", 0.1918, 0.388, 0.5341], ["Br", "8f", 0.2397, 0.0693, 0.1774]], "relaxed_in": "r²SCAN+rVV10", "starting_structure": "a calculated one from the Alexandria database"}, "ground_state": {"method": "r²SCAN+rVV10", "program": "dft", "energy_above_hull_meV_per_atom": 26, "band_gap_eV": 0.72, "band_gap_with_spin_orbit_eV": 0.71, "magnetic_order": "ferromagnetic", "kind_of_order_is_decided_in_this_method": false}, "notes_on_the_results": {"notes": ["Both edges belong to the majority spin.", "HSE06 with spin–orbit coupling isn't set up here for magnets. The change that the coupling makes in r²SCAN+rVV10 would leave a gap of 1.76 eV, but what it does to this partly filled shell there needn't hold in HSE06.", "The remaining notes are on the crystal's structure and ground state.", "The crystal's relaxation moved far from the starting structure.", "The crystal's relaxation began in space group P-31c with 16 atoms in the primitive cell, and didn't keep that symmetry.", "The magnetic order is undecided, since the lowest states are too close to rank with confidence."]}, "run_times": {"this_property": ["HSE06 single point with band energies (16 atoms, 12 k-points, bands at 4 k-points, spin-polarised): 10 min on 16 vCPUs (Intel Xeon).", "PBEsol+U single point, 2 runs (16 atoms, 9 k-points, spin-polarised): 30 s to 3.3 min each on 4 vCPUs (Intel Xeon).", "PBEsol+U search for the lowest filling of the orbitals (16 atoms, 9 k-points, spin-polarised, light settings): 3.0 min on 4 vCPUs (Intel Xeon).", "HSE06 single point with band energies, with its SCF unconverged, 2 runs (16 atoms, 12 k-points, bands at 4 k-points, spin-polarised): 1.8 to 4.1 min each on 16 vCPUs (Intel Xeon).", "Together these used 4.7 vCPU-hours."]}}